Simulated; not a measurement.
{"formula": "CuFeAlO4", "space_group": "P4_122", "property": "Bader charges", "method": {"name": "r²SCAN+U (U = 3 eV on Cu and 2.5 eV on Fe), with Bader's analysis of the density", "program": "our DFT code", "known_error": "In our tests on over 100 crystals, our DFT code's and VASP's mean charges of an element differed by 0.01 e in the median, and by about 0.3 e at most, in perchlorates, where our DFT code's match a calculation with all the electrons."}, "notes": ["Sites are numbered by element in the order of the structure's list, and are given only where an element's atoms differ by 0.05 e or more.", "A Bader charge is not an oxidation state: in a salt it's usually smaller, and in an alloy it also counts how the atoms share the space.", "Our own script averages the atoms' charges, and gives any maximum of the density on a bond between two like atoms of a non-metal or metalloid to those atoms.", "The remaining notes are on the crystal's structure and ground state.", "In our tests on ten oxides and oxychlorides of divalent Cu, the gap in r²SCAN with a U missed measured ones by 0.4 eV on average, and was from 1.0 too narrow to 0.4 too wide.", "r²SCAN+U can choose the wrong magnetic order, or give one to a crystal that really has none.", "Where Cu is beyond divalent, the gap and the moments can be false: r²SCAN with a U gave both to LaCuO₃, whose films are paramagnetic metals (Wang et al., arXiv:2504.07369, 2025)."], "caution": "The crystal's structure or ground state is in some doubt; see the notes after the results.", "values": {"mean_charges_e": {"Cu": 1.24, "Fe": 1.91, "Al": 2.58, "O": -1.43}, "charges_of_unlike_sites_e": {"O1": -1.38, "O2": -1.48}, "mean_basin_volumes_Å3": {"Cu": 10.6, "Fe": 7.5, "Al": 3.2, "O": 12.1}}, "structure": {"cell": {"a": 5.991, "c": 7.772}, "sites": [["Cu", "4c", 0.2545, 0.2545, 0.375], ["Fe", "4a", 0, 0.2552, 0], ["Al", "4b", 0.5, 0.2559, 0], ["O", "8d", 0.0393, 0.2629, 0.7432], ["O", "8d", 0.2624, 0.469, 0.9933]], "relaxed_in": "r²SCAN+U (U = 3 eV on Cu and 2.5 eV on Fe)", "starting_structure": "a calculated one from the Open Quantum Materials Database"}, "ground_state": {"method": "r²SCAN+U", "program": "our DFT code", "energy_above_hull_meV_per_atom": 70, "magnetic_order": "ferrimagnetic", "kind_of_order_is_decided_in_this_method": false}, "notes_on_the_results": {"notes": ["The remaining notes are on the crystal's structure and ground state.", "The magnetic order is undecided, since the lowest states are too close to rank with confidence.", "The gap depends on the order: in r²SCAN+U and on the same k-points, another state, with opposed spins and no net moment, has a gap that is 0.39 eV wider."]}, "run_times": {"this_property": ["Our DFT code, r²SCAN+U single point with Bader charges (28 atoms, 192 k-points, spin-polarised): 79 s on 16 vCPUs (AMD EPYC)."]}}